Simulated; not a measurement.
{"property": "core-level binding energies and their shifts (XPS)", "surface": "amorphous Al₂O₃ with 7.2 OH per nm²", "species": "TiBr4 (titanium tetrabromide), adsorbed whole. Its Ti is bonded to 2 O of the surface. It accepts 4 hydrogen bonds. Within the slab 2 O–H bonds opened and 2 O–H bonds formed.", "structure_from": "r²SCAN+rVV10 in our DFT code relaxed it, after a search with a learned potential. It's the lowest structure found in which the adsorbate stays whole, and its reactions, which may lead lower, weren't searched for. In that functional it lies at -1.71 eV from the clean slab and the free adsorbate.", "series": ["Core levels after adsorption of compounds of Ti on amorphous Al₂O₃ with 7.2 OH per nm², changing the ligands", "Core levels after adsorption of the compounds MBr4 on amorphous Al₂O₃ with 7.2 OH per nm², changing the central atom M"], "slab": "The slab was cut from a glass that the learned potential PET-MAD-S 1.6 quenched from the melt, and that r²SCAN+rVV10 relaxed to zero stress. Its lower part is held, and carries three split water molecules. That potential placed the water, and annealed the slab, and r²SCAN+rVV10 then chose among several forms. Here its cell has 36 Al, 61 O, 14 H, Ti and 4 Br in all, on 1.11 nm², which makes 0.90 of the added species per nm². This is one patch of 1.1 nm² of one glass, whose sites differ from each other and from other patches'. The clean face is metastable, as a rearranged form of a slab of 111 atoms lies about 1.0 eV lower in r²SCAN+rVV10.", "definition": "A binding energy is the energy that takes one electron out of that atom's core shell, with the other electrons relaxed and the nuclei held, as in the main line of an X-ray photoelectron spectrum (XPS). It counts from the clean face's vacuum level, with the substrate's own lines held where they are on the clean face, as spectra are aligned in practice. A measured spectrum counts from the sample's Fermi level, and so lies several eV lower, so it's the distances between the lines here, the substrate's included, that compare with one. A shift is this line less the other, so that a positive one is a higher binding energy. Its initial-state part is the change in the depth of the shell's Kohn–Sham level without a hole, and its final-state part is the rest, which is negative where the hole is better screened. Satellites, multiplets and vibrations are left out.", "method": "Plane-wave PAW DFT in VASP 6.6.1, in r²SCAN, HSE06 and PBEsol, all on that one structure, with a cutoff of 450 eV, real-space projectors, Gaussian smearing of 0.05 eV, the Γ point, and the Coulomb kernel cut off across the vacuum. The PAW files are Al_GW, O, H, Ti_sv and Br_GW. Each energy is the difference of two self-consistent total energies, with and without the hole (ΔSCF). The hole is spherical and has no spin, and the rest of the core is frozen. The runs have no spin. The electron leaves the slab. Our own classical correction turns the thin slab, with a hole in every cell, into a thick solid with one hole. It treats the hole as a charge in a layered dielectric (after Komsa and Pasquarello, Phys. Rev. Lett. 110, 095505, 2013), whose permittivity is the slab's own answer to a field in r²SCAN. With a hole the bands' fillings are held, with few or no empty bands, so VASP's warnings of too few bands and of their order are expected. The energy is minimised until a step gains under 3 meV, or for at most 16 steps (twice, if those still gain over 30), in PBEsol from the ground state's orbitals, and then in each other functional from the last one's. That aims at the state which grows out of the ground state, though where the hole pulls an empty level down, electrons can drift into it. Charges are Bader's, from critic2, and count the hole's own. They're only a rough guide to a shift, since a hole makes its atom's basin swell, and the border between two atoms of one element moves easily. So a species' gain of Bader electrons overstates what the hole draws from the slab, most of all where its atom is bonded to the surface. A bond here is a distance within about 0.4 Å of the sum of two covalent radii.", "scale": "The calculation gives only differences, so each functional is made to match one measured line of each element, which no shift depends on: Ti 2p3/2 at 453.8 eV from the Fermi level in titanium (as given by the X-Ray Data Booklet), with HSE06 made to match r²SCAN on TiCl4 gas instead; Br 3d5/2 at 77.36 eV in HBr gas (as given by Beach, 1985); O 1s at 539.9 eV in H2O gas (as given by Ozaki et al., 2016); Al 2p3/2 at 72.7 eV from the Fermi level in aluminium (as given by Preobrajenski et al., 2021), with HSE06 made to match r²SCAN on AlCl3 gas instead. ", "known_errors": "Our lab check was on OH, water and small molecules on oxides, half of them on TiO₂. r²SCAN missed 14 measured shifts between two lines of one element in one sample by 0.30 eV on average, or 11% of their mean size (HSE06 by 0.31 eV and PBEsol by 0.29 eV), and by 1.1 at most, and had the right sign in 14 of the 14 of 0.2 eV or more. It missed 4 distances between lines of unlike elements by 0.34 eV on average, or 0.16% (HSE06 by 0.26 eV and PBEsol by 0.53 eV), and by 0.5 at most. That met our own marks. It had no case like this one, with such a species on this sort of substrate, so these values' errors may be larger. A transition metal's own line in a compound is less sure: r²SCAN missed 6 measured shifts of Ti, Cr, Fe and Co between gases by 0.45 eV on average, or 18% (HSE06 by 0.30 eV). The scale of Ti and Al is set in a metallic crystal, and carries over to other materials less well. On such scales r²SCAN's binding energies of gases were off from measurements by -0.1 to +0.1 eV for Sn, -1.2 to -0.3 eV for Ti, -1.1 to -0.3 eV for Cr, +0.3 to +0.4 eV for Fe and +0.2 to +0.9 eV for Co (at most 0.3%), and no other element was tested. A distance between such a line and another element's has that error too, and shifts between like compounds should be surer. On the molecules by which we chose the PAW files, r²SCAN's shifts differed on average from those of all-electron PySCF, whose whole core relaxes, by 0.09 eV for Ti (3%; 3 molecules; 0.10 eV in the final-state part alone), 0.08 eV for Br (3%; 4 molecules; 0.01 eV in the final-state part alone), 0.03 eV for O (2%; 8 molecules; 0.05 eV in the final-state part alone) and 0.15 eV for Al (6%; 6 molecules; 0.09 eV in the final-state part alone). In tests on a few insulators and semiconductors, a line moved by 0.03 eV on average and 0.16 at most with the holes twice as far apart, at the same coverage (21 holes, in PBEsol); by 0.03 eV on average and 0.10 at most with a thicker slab (9 holes, in PBEsol); by 0.01 eV on average and 0.08 at most with a finer k-mesh (15 holes, in PBEsol); by 0.03 eV on average and 0.13 at most with a cutoff of 600 eV and exact projectors (9 holes, in r²SCAN). Between our thin slabs of one compound, the distance of the substrate's own lines from each other varies by up to about 0.4 eV (0.7 in SrTiO₃). No shift of a surface species from a free molecule was checked against measurements, and such a one also has the error of the face's vacuum level. The lines are for this coverage, and include the field of the species in the other cells. In three PBEsol tests outside metals, a quarter of the coverage moved a line by 0.14 to 0.37 eV, or 14 to 27% of the species' change to the vacuum level. A line also depends on its structure: bonds 0.02 Å shorter moved one molecule's Hf 4f by 0.22 eV.", "doubts_on_the_structure": ["It counts as whole, but has 1 Br–Ti bond stretched by over 18%, and so has gone part of the way to a reaction."], "not_calculated": "The lines of 1 further sort of atom in or beside the species.", "substrate": {"about": "Its own lines are of a hole on one atom near the clean slab's middle, which is only 5 Å under its outermost atoms, moved by their initial-state shifts to the mean of that element's atoms there.", "binding_energy_eV": {"Al 2p3/2": {"r²SCAN": 79.2, "HSE06": 79.16, "PBEsol": 78.93}, "O 1s": {"r²SCAN": 536.03, "HSE06": 535.99, "PBEsol": 536.04}}, "standard_deviation_of_those_atoms'_levels_in_r²SCAN_eV": {"Al": 0.38, "O": 0.44}, "electronic_permittivity_in_the_slab's_middle_in_r²SCAN": 2.8, "change_of_the_vacuum_level_from_the_clean_face's_in_r²SCAN_eV": 1.17}, "lines": [{"line": "Ti 2p3/2", "atom": "Ti1", "which_is": "Ti in TiBr4, bonded to 4 Br, and to 2 O of the surface", "atoms_like_it_with_itself": 1, "bond_lengths_ang": {"Br": [2.4, 2.45, 2.46, 2.85], "surface O": [1.97, 2.04]}, "height_over_the_clean_face's_outermost_heavy_atom_ang": 0.2, "doubt": "Its energy was slow to settle, probably as electrons drifted into a level that the hole pulls down. So every functional's value may include some or all of that transfer, and a measured line may be split, or lie higher. ", "binding_energy_eV": {"r²SCAN": 462.63, "HSE06": 462.73, "PBEsol": 462.19}, "shifts": [{"from": "free TiBr4's Ti bonded to 4 Br", "eV": {"r²SCAN": -1.51, "HSE06": -1.36, "PBEsol": -1.57}, "initial-state_part_in_r²SCAN_eV": -0.46, "final-state_part_in_r²SCAN_eV": -1.05}], "in_r²SCAN": {"bader_charge_without_and_with_the_hole_e": [2.05, 1.76], "species'_gain_of_bader_electrons_with_the_hole": 0.41, "correction_for_the_hole's_images_already_included_eV": 3.03}}, {"line": "Br 3d5/2", "atom": "Br2", "which_is": "Br in TiBr4, bonded to Ti", "atoms_like_it_with_itself": 2, "bond_lengths_ang": {"Ti": [2.45]}, "height_over_the_clean_face's_outermost_heavy_atom_ang": 2.2, "binding_energy_eV": {"r²SCAN": 73.1, "HSE06": 73.15, "PBEsol": 73.15}, "shifts": [{"from": "free TiBr4's Br bonded to Ti", "eV": {"r²SCAN": -2.94, "HSE06": -2.93, "PBEsol": -2.89}, "initial-state_part_in_r²SCAN_eV": -2.03, "final-state_part_in_r²SCAN_eV": -0.91}], "in_r²SCAN": {"bader_charge_without_and_with_the_hole_e": [-0.51, 0.1], "species'_gain_of_bader_electrons_with_the_hole": 0.22, "range_of_the_like_atoms'_initial-state_shifts_from_this_one_eV": [0.0, 0.07], "correction_for_the_hole's_images_already_included_eV": 3.14}}, {"line": "Br 3d5/2", "atom": "Br3", "which_is": "Br in TiBr4, bonded to Ti", "atoms_like_it_with_itself": 2, "bond_lengths_ang": {"Ti": [2.4]}, "hydrogen_bonds": ["accepted from O, 2.29 Å from the H"], "height_over_the_clean_face's_outermost_heavy_atom_ang": 1.6, "binding_energy_eV": {"r²SCAN": 73.57, "HSE06": 73.62, "PBEsol": 73.6}, "shifts": [{"from": "free TiBr4's Br bonded to Ti", "eV": {"r²SCAN": -2.47, "HSE06": -2.46, "PBEsol": -2.45}, "initial-state_part_in_r²SCAN_eV": -1.57, "final-state_part_in_r²SCAN_eV": -0.9}], "in_r²SCAN": {"bader_charge_without_and_with_the_hole_e": [-0.51, 0.1], "species'_gain_of_bader_electrons_with_the_hole": 0.22, "range_of_the_like_atoms'_initial-state_shifts_from_this_one_eV": [0.0, 0.07], "correction_for_the_hole's_images_already_included_eV": 3.09}}, {"line": "O 1s", "atom": "O4", "which_is": "surface O bonded to 2 Al, and to Ti of the species", "atoms_like_it_with_itself": 1, "bond_lengths_ang": {"Al": [1.85, 1.88], "species Ti": [2.04]}, "height_over_the_clean_face's_outermost_heavy_atom_ang": -1.8, "binding_energy_eV": {"r²SCAN": 535.52, "HSE06": 535.52, "PBEsol": 535.56}, "shifts": [{"from": "the substrate's own line", "eV": {"r²SCAN": -0.51, "HSE06": -0.48, "PBEsol": -0.48}, "initial-state_part_in_r²SCAN_eV": 0.24, "final-state_part_in_r²SCAN_eV": -0.75}], "in_r²SCAN": {"bader_charge_without_and_with_the_hole_e": [-1.5, -0.9], "correction_for_the_hole's_images_already_included_eV": 2.87}}, {"line": "O 1s", "atom": "O5", "which_is": "surface O bonded to H and 2 Al", "atoms_like_it_with_itself": 1, "bond_lengths_ang": {"H": [1.01], "Al": [1.79, 1.79]}, "hydrogen_bonds": ["donated to O, 1.62 Å from the H"], "height_over_the_clean_face's_outermost_heavy_atom_ang": -2.5, "binding_energy_eV": {"r²SCAN": 537.9, "HSE06": 537.9, "PBEsol": 537.8}, "shifts": [{"from": "the substrate's own line", "eV": {"r²SCAN": 1.87, "HSE06": 1.9, "PBEsol": 1.76}, "initial-state_part_in_r²SCAN_eV": 1.39, "final-state_part_in_r²SCAN_eV": 0.48}], "in_r²SCAN": {"bader_charge_without_and_with_the_hole_e": [-1.57, -0.92], "correction_for_the_hole's_images_already_included_eV": 2.78}}, {"line": "O 1s", "atom": "O6", "which_is": "surface O bonded to H and Al, and to Ti of the species", "atoms_like_it_with_itself": 1, "bond_lengths_ang": {"H": [0.96], "Al": [1.82], "species Ti": [1.97]}, "height_over_the_clean_face's_outermost_heavy_atom_ang": -0.7, "binding_energy_eV": {"r²SCAN": 536.83, "HSE06": 536.85, "PBEsol": 536.81}, "shifts": [{"from": "the substrate's own line", "eV": {"r²SCAN": 0.8, "HSE06": 0.86, "PBEsol": 0.77}, "initial-state_part_in_r²SCAN_eV": 0.77, "final-state_part_in_r²SCAN_eV": 0.03}], "in_r²SCAN": {"bader_charge_without_and_with_the_hole_e": [-1.42, -0.9], "correction_for_the_hole's_images_already_included_eV": 2.96}}, {"line": "O 1s", "atom": "O7", "which_is": "surface O bonded to 3 Al", "atoms_like_it_with_itself": 1, "bond_lengths_ang": {"Al": [1.8, 1.81, 1.92]}, "hydrogen_bonds": ["accepted from O, 1.62 Å from the H"], "height_over_the_clean_face's_outermost_heavy_atom_ang": -2.9, "binding_energy_eV": {"r²SCAN": 536.05, "HSE06": 536.02, "PBEsol": 536.11}, "shifts": [{"from": "the substrate's own line", "eV": {"r²SCAN": 0.02, "HSE06": 0.03, "PBEsol": 0.07}, "initial-state_part_in_r²SCAN_eV": 0.0, "final-state_part_in_r²SCAN_eV": 0.02}], "in_r²SCAN": {"bader_charge_without_and_with_the_hole_e": [-1.64, -0.94], "correction_for_the_hole's_images_already_included_eV": 2.76}}], "agreement_of_the_functionals": {"shifts_whose_sign_they_agree_on": 6, "shifts_whose_sign_they_disagree_on": 0, "other_shifts_within_0.1_eV_of_zero_in_one_or_more": 1, "their_mean_span": "0.09 eV, or 6% of the shifts' mean size"}, "clean_face's_top_atoms'_binding_energies_in_r²SCAN_eV": ["O bonded to H and 2 Al, 1.3 Å deep: 537.32", "O bonded to H and 2 Al, 2.4 Å deep: 537.54", "O bonded to H and Al, 0.0 Å deep: 536.31", "O bonded to H and Al, 0.5 Å deep: 537.19", "O bonded to H and 3 Al, 2.9 Å deep: 537.35", "O bonded to 3 Al, 2.8 Å deep: 535.97", "O bonded to 3 Al, 2.8 Å deep: 536.76", "O bonded to 2 Al, 2.5 Å deep: 535.84"], "structure": {"about": "In Å, with z along the outward normal. The atoms with lines are numbered, and the rest of the species and the slab's nearest atoms follow.", "cell_ang": [[10.363, 0.0, 0.0], [-0.074, 10.699, 0.0], [0.0, 0.0, 24.0]], "atoms": ["Ti1 0.00 0.00 0.00", "Br2 1.41 0.37 1.96", "Br3 -1.96 0.11 1.38", "O4 -0.44 -0.03 -2.00", "O5 0.96 -4.31 -2.72", "O6 1.73 0.32 -0.90", "O7 -1.46 -5.12 -3.16", "Br -0.08 2.83 -0.37", "Br 0.16 -2.46 0.08", "H 2.48 0.64 -0.39", "H 0.01 -4.67 -2.66", "Al 1.86 -5.46 -3.74", "Al 0.66 -2.61 -3.17", "Al -2.24 -3.59 -3.68", "Al -1.24 -6.80 -3.79", "Al 1.26 0.32 -2.66", "Al -1.87 -0.86 -2.88", "Al -2.90 -5.49 -1.94", "H -1.29 -6.14 -0.16", "H -3.22 1.46 0.02", "H 1.64 2.54 -1.92", "O -2.64 -7.18 -2.60", "O -3.31 -3.79 -2.14", "O 1.93 -1.45 -2.72", "O 2.03 2.11 -2.71", "H -1.50 -4.55 -0.13", "O -1.04 -2.46 -2.95", "O 0.65 -6.55 -4.25", "O 2.88 -4.43 -4.71", "O -2.24 -6.72 -5.31", "O -1.93 -5.40 -0.34", "O -1.29 -0.53 -4.73", "O 0.85 -2.39 -4.93"]}, "run_times": ["the ground state of a slab in VASP, in PBEsol and then r²SCAN and then HSE06, with its answer to a field (116 atoms): 824 s on 16 vCPUs (Intel Xeon).", "a core hole of a slab in VASP, in PBEsol and then r²SCAN and then HSE06, 7 runs (116 atoms): 545 to 916 s each on 16 vCPUs (AMD EPYC, Intel Xeon)."]}